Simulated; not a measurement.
{"material": "amorphous SiO₂/largely crystalline HfO₂ with an oxide layer of 50% Tm and 50% Zr", "family": "dipole layers between amorphous silica and largely crystalline hafnia", "design": {"dopant": "Tm", "codopant": "Zr", "share": 50}, "added_cations_1e14_per_cm2": {"Tm": 3.63, "Zr": 3.63}, "method": "Learned potentials made this structure. NEP89 quenched the two films, and PET-MAD relaxed them, and then, with every mass set to 25 u, melted the middle of the stack at 5000 K, held it at 3200 K for 4.5 ps, cooled it to 1400 K in 9 ps and then to 100 K, and relaxed it. r²SCAN in our DFT code at 500 eV (PAW, Γ point, dipole correction) then relaxed it for up to 12 steps, towards 0.12 eV/Å. Atoms tagged 0 stayed where the potentials put them, and those tagged 2 moved as one body. The undoped stacks' and crystalline oxides' values were calculated beforehand in our DFT code, with the same PAW files. A threshold shift is the vacuum step of a blank, which is the same stack with a layer of HfO₂, less this stack's. The learned potential is poor for open 4f shells, so it melted Lu in place of Tm, and only the DFT relaxation tells the two apart. There Tm is trivalent, with its 4f electrons held in the core, so their levels are left out of the gap.", "check_against_measurements": "This method missed its check: for six elements, differences between mean shifts were 0.32 V off, where 0.25 was allowed and predicting no change gives 0.44. That supports a large change's direction, and not its size. The other quantities are unchecked. No measured shift was compared for Tm. No measured shift was compared for Zr.", "limits": "There is no silicon channel, gate metal or fixed charge, and the layer was put at the interface by hand. The potentials have no explicit long-range electrostatics. PET-MAD's energies favour large dipoles more than r²SCAN's do, so it probably exaggerates differences between layers. The slab's free faces can set its gap. The melt's height is fixed by an assumed volume for each oxide, which the added thickness mostly repeats.", "note": "This is one small glass. Its step scatters from glass to glass by 0.6 to 1.2 V, depending on the layer, so only the mean of many is a prediction. A state's shares are as our DFT code divides it among the atoms, and another division would give other shares.", "caution": "Some of these results are doubtful; see the notes after them.", "zero_of_the_shifts": "The blank only adds HfO₂ to HfO₂, which should shift nothing, yet its vacuum step lies 0.26 ± 0.05 V from that of the stack with no layer, for an unknown cause. So the zero of these shifts is unsure by about that much, and those from the blank were mostly more negative than the measured ones. This layer's mean shift is negative from the blank and positive from the stack with no layer, so the calculation doesn't show which way it moves a threshold.", "threshold_shift_of_all_cells_V": {"mean": -0.135, "standard_error": 0.071, "cells": 128, "mean_from_the_stack_with_no_layer": 0.13}, "r2SCAN": {"vacuum_step_hafnia_less_silica_eV": -0.225, "slab_gap_eV": 4.221, "highest_filled_state_shares": {"O": 0.95, "Si": 0.0, "Hf": 0.05, "Zr": 0.0, "Tm": 0.0}, "lowest_empty_state_shares": {"O": 0.48, "Si": 0.06, "Hf": 0.1, "Zr": 0.32, "Tm": 0.04}, "threshold_shift_V": -1.051, "largest_force_left_eV_per_angstrom": 0.063, "dopants": {"Tm": {"effective_coordination_number": 4.61, "oxygen_bond_angstrom": 2.173, "share_of_its_oxygens_on_Si": 0.5, "share_of_its_oxygens_on_Hf": 0.75}, "Zr": {"effective_coordination_number": 5.47, "oxygen_bond_angstrom": 2.088, "share_of_its_oxygens_on_Si": 0.17, "share_of_its_oxygens_on_Hf": 0.92}}, "Si_O_Si_bridges": 40, "oxygens_on_one_Si": 16, "O_O_bonds": 0}, "structure_from_the_learned_potentials": {"cell_angstrom": [10.5, 10.5, 29.0], "elements": "O O O O O O Si O Si Si Si O O O O O Si Si Si O O O O O O Si Si Si O O O Si O O O O Si O O O O Si O O O O Si Si O O Si Si O O Si O O O O O Si Si Si Si O O O Si O O O Si O O Hf O O Hf Hf Hf O O O Hf O O O O Hf O O O Hf O O Hf O O O O Hf O Hf O O Hf O O O O O O Hf Hf Hf O Hf Hf O O O Hf Hf O Hf O O O Hf O Hf O O O O O O O O Hf Hf O O Hf O O Zr O O O Zr O O Tm O Zr Tm O Tm O Tm O O O Zr O", "tags": "0100011001001011101011011001110111101000011011110111000011000001101010102222111211211221221221212221112212222111221111111222111212112121212222111111111111111111111111", "positions_angstrom": [[2.609, 7.785, 8.222], [6.969, 4.895, 11.55], [5.663, 5.964, 8.439], [4.306, 8.141, 6.274], [8.296, 1.01, 6.111], [7.877, 7.196, 12.428], [9.403, 1.135, 12.41], [8.242, 5.737, 7.434], [5.286, 4.387, 8.373], [8.834, 3.804, 16.54], [10.488, 8.053, 6.388], [6.395, 3.799, 7.364], [3.44, 2.96, 11.716], [2.153, 3.563, 5.654], [5.237, 3.731, 9.831], [1.155, 9.65, 9.561], [2.276, 3.71, 12.575], [8.825, 5.439, 5.948], [1.232, 8.084, 9.074], [3.838, 4.085, 7.711], [4.419, 1.314, 9.84], [3.75, 6.398, 10.471], [0.274, 1.742, 5.944], [8.862, 2.752, 12.317], [10.474, 1.053, 13.606], [6.728, 1.001, 6.441], [0.624, 3.317, 6.188], [0.687, 0.527, 14.975], [7.821, 6.736, 9.761], [9.953, 0.677, 10.93], [6.477, 1.127, 8.069], [5.567, 0.363, 9.194], [0.592, 1.541, 16.238], [5.223, 3.24, 14.561], [6.178, 10.102, 10.486], [6.797, 8.0, 7.458], [0.874, 3.376, 9.262], [1.538, 8.068, 5.87], [9.853, 0.628, 8.138], [2.889, 5.972, 6.199], [6.051, 10.086, 6.017], [2.295, 5.833, 10.734], [1.328, 1.814, 9.433], [4.785, 4.361, 5.294], [10.485, 7.954, 19.026], [1.86, 4.504, 9.868], [4.772, 2.568, 10.852], [0.282, 0.556, 9.514], [9.567, 6.902, 5.65], [9.899, 3.454, 9.949], [6.507, 7.336, 13.321], [8.004, 6.061, 11.254], [9.976, 4.324, 5.618], [4.895, 9.647, 8.339], [7.15, 6.618, 8.251], [6.222, 2.207, 5.457], [3.917, 8.088, 15.452], [1.245, 7.06, 10.321], [7.487, 4.775, 5.185], [0.604, 3.731, 7.742], [3.409, 4.463, 6.177], [5.507, 8.925, 7.02], [6.265, 3.812, 5.743], [9.867, 3.806, 11.52], [5.538, 8.141, 12.242], [0.049, 7.833, 8.04], [0.771, 3.29, 12.129], [2.859, 7.511, 6.639], [9.485, 5.366, 11.613], [9.984, 9.557, 6.039], [4.904, 0.473, 16.134], [9.77, 0.587, 6.532], [8.904, 3.717, 21.801], [1.911, 8.968, 21.808], [7.155, 10.382, 22.286], [3.655, 1.322, 23.815], [1.509, 7.351, 16.378], [3.601, 0.695, 17.916], [8.892, 3.807, 19.664], [5.406, 2.469, 23.389], [10.363, 2.448, 19.571], [5.951, 2.156, 11.878], [3.66, 9.013, 23.766], [6.302, 10.148, 12.497], [8.628, 4.827, 17.86], [1.908, 6.246, 21.998], [7.157, 6.573, 23.81], [2.522, 7.201, 19.049], [7.156, 5.132, 22.285], [1.907, 3.718, 21.804], [2.155, 1.781, 18.888], [5.41, 3.715, 21.802], [3.656, 10.381, 22.29], [5.902, 4.489, 17.762], [8.906, 8.966, 21.804], [5.541, 4.913, 15.79], [0.158, 6.572, 23.813], [5.405, 0.995, 22.001], [7.157, 1.323, 23.811], [8.089, 0.358, 12.862], [3.426, 7.027, 17.297], [0.112, 4.885, 20.223], [8.906, 2.47, 23.386], [3.658, 3.764, 23.76], [5.149, 6.968, 18.882], [1.909, 7.717, 23.39], [1.907, 0.996, 22.0], [0.156, 1.324, 23.813], [3.658, 6.571, 23.811], [3.556, 5.223, 16.15], [9.2, 10.162, 17.995], [7.612, 4.048, 15.463], [0.157, 10.383, 22.289], [3.657, 5.132, 22.284], [8.887, 9.015, 19.718], [2.599, 8.425, 12.464], [3.967, 1.638, 14.704], [10.333, 8.294, 17.029], [7.184, 10.24, 20.135], [1.671, 4.49, 17.908], [10.286, 4.065, 15.855], [5.407, 7.718, 23.386], [1.907, 2.469, 23.388], [0.156, 9.014, 23.764], [5.488, 8.805, 19.509], [8.604, 7.419, 17.143], [7.321, 2.522, 19.781], [8.906, 0.993, 21.998], [0.226, 1.03, 18.234], [5.405, 8.966, 21.802], [7.119, 6.346, 18.216], [3.693, 10.002, 20.047], [5.407, 6.244, 21.996], [3.141, 2.239, 16.506], [7.154, 9.015, 23.761], [1.57, 9.962, 17.895], [7.157, 3.766, 23.762], [7.405, 7.682, 19.708], [0.154, 3.765, 23.76], [0.156, 5.133, 22.286], [8.907, 7.718, 23.389], [8.908, 6.245, 21.999], [0.15, 10.243, 20.19], [5.548, 3.628, 19.586], [2.473, 3.233, 14.107], [7.118, 5.032, 20.079], [1.842, 8.892, 19.66], [8.748, 2.358, 17.373], [2.247, 5.317, 12.302], [3.683, 4.354, 20.064], [1.748, 3.667, 19.683], [0.163, 9.508, 15.31], [6.515, 9.489, 17.809], [6.884, 3.636, 13.169], [2.269, 0.277, 14.618], [1.795, 3.78, 16.138], [3.893, 8.352, 10.989], [6.699, 8.673, 14.293], [2.173, 8.568, 14.445], [4.774, 0.295, 13.441], [7.216, 1.016, 18.309], [5.925, 6.83, 16.53], [5.111, 1.755, 18.693], [4.101, 9.058, 17.778], [5.591, 8.992, 16.067], [6.065, 5.921, 13.978]]}, "structure_after_r2SCAN": {"cell_angstrom": [10.5, 10.5, 29.0], "elements": "O O O O O O Si O Si Si Si O O O O O Si Si Si O O O O O O Si Si Si O O O Si O O O O Si O O O O Si O O O O Si Si O O Si Si O O Si O O O O O Si Si Si Si O O O Si O O O Si O O Hf O O Hf Hf Hf O O O Hf O O O O Hf O O O Hf O O Hf O O O O Hf O Hf O O Hf O O O O O O Hf Hf Hf O Hf Hf O O O Hf Hf O Hf O O O Hf O Hf O O O O O O O O Hf Hf O O Hf O O Zr O O O Zr O O Tm O Zr Tm O Tm O Tm O O O Zr O", "tags": "0100011001001011101011011001110111101000011011110111000011000001101010102222111211211221221221212221112212222111221111111222111212112121212222111111111111111111111111", "positions_angstrom": [[2.609, 7.785, 8.222], [7.081, 4.969, 11.379], [5.663, 5.964, 8.439], [4.306, 8.141, 6.274], [8.296, 1.01, 6.111], [7.989, 7.308, 12.319], [9.426, 1.269, 12.309], [8.242, 5.737, 7.434], [5.286, 4.387, 8.373], [8.818, 4.063, 16.217], [10.488, 8.053, 6.388], [6.395, 3.799, 7.364], [3.404, 2.993, 11.615], [2.153, 3.563, 5.654], [5.278, 3.705, 9.822], [1.162, 9.69, 9.5], [2.292, 3.816, 12.472], [8.825, 5.439, 5.948], [1.231, 8.12, 9.07], [3.838, 4.085, 7.711], [4.375, 1.314, 9.784], [3.787, 6.43, 10.331], [0.274, 1.742, 5.944], [8.857, 2.865, 12.21], [10.566, 1.289, 13.421], [6.728, 1.001, 6.441], [0.624, 3.317, 6.188], [0.797, 0.824, 14.791], [7.864, 6.864, 9.698], [9.94, 0.737, 10.855], [6.477, 1.127, 8.069], [5.559, 0.39, 9.175], [0.676, 1.88, 16.004], [5.197, 3.506, 14.368], [6.189, 10.162, 10.451], [6.797, 8.0, 7.458], [0.892, 3.411, 9.258], [1.538, 8.068, 5.87], [9.853, 0.628, 8.138], [2.889, 5.972, 6.199], [6.051, 10.086, 6.017], [2.337, 5.898, 10.645], [1.349, 1.85, 9.419], [4.785, 4.361, 5.294], [10.466, 8.326, 18.756], [1.887, 4.56, 9.802], [4.738, 2.548, 10.811], [0.306, 0.592, 9.482], [9.567, 6.902, 5.65], [9.899, 3.517, 9.891], [6.618, 7.506, 13.189], [8.093, 6.166, 11.168], [9.976, 4.324, 5.618], [4.895, 9.647, 8.339], [7.15, 6.618, 8.251], [6.222, 2.207, 5.457], [3.928, 8.433, 15.163], [1.243, 7.094, 10.306], [7.487, 4.775, 5.185], [0.604, 3.731, 7.742], [3.409, 4.463, 6.177], [5.507, 8.925, 7.02], [6.265, 3.812, 5.743], [9.874, 3.922, 11.444], [5.646, 8.299, 12.124], [0.049, 7.833, 8.04], [0.788, 3.428, 12.028], [2.859, 7.511, 6.639], [9.573, 5.492, 11.523], [9.984, 9.557, 6.039], [5.124, 1.005, 16.24], [9.77, 0.587, 6.532], [8.89, 4.137, 21.494], [1.898, 9.388, 21.501], [7.141, 10.801, 21.98], [3.641, 1.742, 23.509], [1.536, 7.695, 16.101], [3.576, 1.048, 17.836], [8.864, 4.233, 19.392], [5.392, 2.888, 23.082], [10.317, 2.899, 19.169], [5.857, 2.078, 11.894], [3.646, 9.433, 23.46], [6.348, 10.306, 12.493], [8.582, 5.095, 17.518], [1.894, 6.666, 21.692], [7.144, 6.992, 23.504], [2.548, 7.586, 18.764], [7.142, 5.551, 21.978], [1.893, 4.138, 21.497], [2.107, 2.186, 18.675], [5.396, 4.135, 21.496], [3.642, 10.8, 21.983], [5.879, 4.809, 17.47], [8.892, 9.386, 21.498], [5.458, 5.237, 15.549], [0.144, 6.992, 23.506], [5.391, 1.414, 21.694], [7.143, 1.743, 23.504], [8.15, 0.463, 12.798], [3.44, 7.382, 17.007], [0.105, 5.312, 19.918], [8.892, 2.889, 23.08], [3.644, 4.183, 23.454], [5.154, 7.302, 18.593], [1.895, 8.137, 23.084], [1.893, 1.415, 21.693], [0.142, 1.743, 23.507], [3.644, 6.99, 23.505], [3.512, 5.56, 15.827], [9.234, 10.46, 17.645], [7.635, 4.318, 15.113], [0.143, 10.802, 21.982], [3.643, 5.551, 21.978], [8.832, 9.424, 19.408], [2.787, 8.794, 12.138], [4.056, 1.899, 14.688], [10.318, 8.597, 16.758], [7.157, 10.631, 19.802], [1.707, 4.915, 17.616], [10.29, 4.359, 15.574], [5.394, 8.138, 23.08], [1.893, 2.888, 23.082], [0.142, 9.434, 23.458], [5.499, 9.133, 19.202], [8.623, 7.687, 16.812], [7.337, 2.917, 19.375], [8.893, 1.412, 21.692], [0.2, 1.364, 17.995], [5.391, 9.386, 21.495], [7.108, 6.702, 17.885], [3.677, 10.371, 19.738], [5.394, 6.663, 21.69], [3.173, 2.552, 16.357], [7.14, 9.434, 23.454], [1.63, 10.351, 17.677], [7.143, 4.185, 23.456], [7.42, 8.034, 19.388], [0.14, 4.185, 23.453], [0.142, 5.553, 21.979], [8.893, 8.138, 23.083], [8.894, 6.665, 21.692], [0.103, 10.663, 19.875], [5.525, 4.018, 19.329], [2.506, 3.39, 13.995], [7.112, 5.434, 19.778], [1.788, 9.219, 19.394], [8.683, 2.575, 16.909], [2.323, 5.42, 12.216], [3.665, 4.79, 19.778], [1.73, 4.096, 19.392], [0.245, 9.822, 15.082], [6.574, 9.739, 17.502], [6.894, 3.808, 13.081], [2.379, 0.559, 14.419], [1.766, 4.061, 15.917], [4.112, 8.424, 10.701], [6.857, 8.823, 14.143], [2.205, 8.843, 14.13], [5.081, 0.284, 13.876], [7.061, 1.399, 17.892], [5.871, 7.148, 16.231], [5.028, 2.163, 18.632], [4.14, 9.407, 17.461], [5.556, 9.441, 15.756], [6.086, 6.085, 13.724]]}, "notes_on_the_results": {"known_limit": "Where our DFT code holds a lanthanide's 4f shell in the core, it uses pslibrary's PAW files with an added f projector. That projector was set by agreement with VASP, so a repeat in VASP isn't wholly independent. "}, "run_times": ["melt and quench of 2 cells with the learned potential PET-MAD, 64 runs (166 atoms): 2,627 to 6,850 s each on 4 vCPUs (AMD EPYC, Intel Xeon).", "r²SCAN relaxation in our DFT code, 128 runs (166 atoms): 137 to 1,995 s each on 16 vCPUs (AMD EPYC, Intel Xeon).", "HSE06 single point in our DFT code, 4 runs (166 atoms): 693 to 1,357 s each on 16 vCPUs (AMD EPYC, Intel Xeon)."]}